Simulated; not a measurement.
{"formula": "K2Ge3Cl8", "space_group": "C2/m", "property": "electric field gradients and quadrupole couplings", "method": {"name": "r²SCAN+rVV10", "program": "dft", "known_error": "In our tests on 74 crystals, 83 quadrupole couplings of various elements lay typically 10% from the measured ones, and within 25% four times in five, though small ones can be far off."}, "notes": ["The gradients are for atoms at rest. Vzz is the tensor's principal value of largest size. A coupling is the size of eQVzz/h, for the isotope's tabulated quadrupole moment Q (Stone, IAEA, INDC(NDS)-0833, 2021). A site's number counts its element's sites in the structure's order.", "The remaining notes are on the crystal's structure and ground state.", "The gap of a halide in r²SCAN+rVV10 is typically 25 to 35% too narrow, by our tests."], "caution": "Some of these results are doubtful; see the notes after them.", "values": {"sites": {"K": {"Vzz_1e21_V_per_m2": -1.27, "asymmetry": 0.31, "isotope": "39K", "quadrupole_coupling_size_MHz": 1.86, "highest_NQR_line_MHz": 0.943}, "Ge1": {"Vzz_1e21_V_per_m2": -0.75, "asymmetry": 0.94, "isotope": "73Ge", "quadrupole_coupling_size_MHz": 3.57, "highest_NQR_line_MHz": 0.55}, "Ge2": {"Vzz_1e21_V_per_m2": 1.79, "asymmetry": 0.66, "isotope": "73Ge", "quadrupole_coupling_size_MHz": 8.46, "highest_NQR_line_MHz": 1.36}, "Cl1": {"Vzz_1e21_V_per_m2": 2.98, "asymmetry": 0.04, "Vzz_axis": "towards a neighbouring Ge", "isotope": "35Cl", "quadrupole_coupling_size_MHz": 5.89, "highest_NQR_line_MHz": 2.94}, "Cl2": {"Vzz_1e21_V_per_m2": -10.6, "asymmetry": 0.19, "Vzz_axis": "at 90° to its shortest bond (to Ge)", "isotope": "35Cl", "quadrupole_coupling_size_MHz": 20.9, "highest_NQR_line_MHz": 10.5}, "Cl3": {"Vzz_1e21_V_per_m2": -6.81, "asymmetry": 0.2, "Vzz_axis": "at 89° to its shortest bond (to Ge)", "isotope": "35Cl", "quadrupole_coupling_size_MHz": 13.4, "highest_NQR_line_MHz": 6.77}}}, "structure": {"cell": {"a": 14.886, "b": 7.66, "c": 6.876, "beta": 107.78}, "sites": [["K", "4i", 0.262, 0, 0.8218], ["Ge", "2a", 0, 0, 0], ["Ge", "4h", 0, 0.2567, 0.5], ["Cl", "4i", 0.1172, 0, 0.3836], ["Cl", "4i", 0.3957, 0, 0.5557], ["Cl", "8j", 0.1043, 0.2414, 0.8891]], "relaxed_in": "r²SCAN+rVV10", "starting_structure": "a calculated one from the Alexandria database"}, "ground_state": {"method": "r²SCAN+rVV10", "program": "dft", "energy_above_hull_meV_per_atom": 81, "magnetic_order": "none"}, "notes_on_the_results": {"notes": ["By Löwdin's projections, Cl1's p orbital along the axis of Vzz holds 1.79 electrons, and the two across it 1.84 each on average; Cl2's p orbital along the axis of Vzz holds 1.94 electrons, and the two across it 1.73 each on average; Cl3's p orbital along the axis of Vzz holds 1.94 electrons, and the two across it 1.78 each on average. These counts move charge from anions to cations, so they compare only between sites with like neighbours, and to about 0.03 electron. In our tests such counts followed large changes of a gradient, but not always those of about 10%.", "Where the asymmetry is near 1, Vzz's sign and axis say little."]}, "run_times": {"this_property": ["r²SCAN+rVV10 single point with electric field gradients (13 atoms, 120 k-points): 12 s on 16 vCPUs (Intel Xeon).", "r²SCAN+rVV10 single point (13 atoms, 120 k-points): 17 s on 16 vCPUs (Intel Xeon).", "Together these used 7.7 vCPU-minutes."]}}